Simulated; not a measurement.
{"formula": "Ag3FeF7", "space_group": "Cmmm", "property": "lattice thermal conductivity", "of": {"temperature_K": 300}, "method": {"name": "harmonic phonons by finite displacements in r²SCAN+U", "program": "Our DFT code for the forces and phonopy 4.13 for the interpolation, with our own scripts for the force constants and sums", "known_error": "In our tests of r²SCAN, 11 of 136 crystals with a measured structure had an imaginary mode, and in 7 crystals whose lowest mode was at 20i to 73i cm⁻¹, VASP's lay within 9 cm⁻¹ of it."}, "notes": ["Its magnetic state has less symmetry than its space group, as has any distortion that comes with it, which can split modes, and where it makes two kinds of one named point, the softer is listed.", "The electrons are smeared by 0.15 eV, which weakens any anomaly that comes from the Fermi surface.", "r²SCAN can invent an imaginary mode in a magnetic metal: in our test it gave a stable ferromagnet (hcp Co) a large one, in two programs.", "The k-points can move a metal's low modes far: in our tests a denser mesh raised one by half in one metal, and made a large imaginary one real in another.", "Wavevectors q are in the reciprocal axes of the conventional cell.", "The remaining notes are on the crystal's structure and ground state.", "r²SCAN+U can choose the wrong magnetic order, or give one to a crystal that really has none."], "caution": "Some of these results are doubtful; see the notes after them.", "values": {"conductivity_W_per_m_K": null}, "structure": {"cell": {"a": 7.46, "b": 10.677, "c": 3.904}, "sites": [["Ag", "2a", 0, 0, 0], ["Ag", "4f", 0.25, 0.25, 0.5], ["Fe", "2b", 0.5, 0, 0], ["F", "2c", 0.5, 0, 0.5], ["F", "4j", 0, 0.1453, 0.5], ["F", "8p", 0.1854, 0.3747, 0]], "relaxed_in": "r²SCAN+U (U = 2.5 eV on Fe)", "starting_structure": "a guess, made by putting other elements into another crystal's structure, and relaxing or resizing it with learned potentials"}, "ground_state": {"method": "r²SCAN+U", "program": "our DFT code", "energy_above_hull_meV_per_atom": 2, "magnetic_order": "antiferromagnetic"}, "notes_on_the_results": {"notes": ["No conductivity was calculated, since the Boltzmann equation needs every phonon to be real.", "The imaginary modes weren't calculated again with more k-points, although too few can make one where the bands are steep.", "There are imaginary modes at 2 of the 6 wavevectors that were calculated. The lowest calculated mode is 53i cm⁻¹ at q = (0, 0, 1/2). It has 57% of its kinetic energy on Ag and 43% on F. F moves furthest. So the crystal, as calculated, would distort at 0 K, unless zero-point motion prevents it. Heat can make such a structure stable, which harmonic phonons can't show.", "The remaining notes are on the crystal's structure and ground state.", "In its magnetic order, a distortion strains the crystal by up to 1.3% and shifts atoms by up to 0.06 Å, which is averaged out in the structure that is given.", "The crystal comes out as a metal with its U, which suits insulators: a U favours moments, and an order of charges or orbitals that would open a gap can be missed."]}, "run_times": {"this_property": ["Our DFT code, r²SCAN+U single point, 98 runs (spin-polarised): from 58 s (22 atoms, 192 k-points) to 6.7 min (44 atoms, 96 k-points) on 16 vCPUs, summing to 3.2 h.", "phonopy, phonon spectrum and thermal properties from given force constants (11 atoms): 2 s on 4 vCPUs (AMD EPYC).", "phonopy, phonon density of states from given force constants (11 atoms): 2 s on 4 vCPUs (AMD EPYC).", "Together these used 51 vCPU-hours."]}}